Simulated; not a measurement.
{"formula": "MnCu6Au2", "space_group": "C2/m", "property": "relaxed structure and formation energy", "method": {"name": "r²SCAN", "program": "our DFT code", "known_error": "On magnetic metals in our tests, it missed measured formation enthalpies by 0.08 eV per atom and volumes by 2% on average. Its competing phases and elements may have used any of our builds. Put on one zero, their energies agreed within 0.13 meV per atom in nine of ten, but about one magnetic run in fifty ended in another state."}, "notes": ["A learned potential took the relaxation's first steps, and DFT finished it. No distortion of lower symmetry was looked for, except any that an order of spins or orbitals brings, so the crystal may be unstable against one.", "The values with spin–orbit coupling rest on a further run, with no atom moved and the spins started along c. All the others leave it out. In our tests on six compounds, our DFT code and VASP differed by 0.01 eV per atom on average in the coupling's effect on the formation energy.", "The hull is built from a list of measured and predicted phases of these elements, in the same method. Most of those were relaxed by a learned potential and then loosely by DFT, which in a few left the potential's cell as it was.", "In our tests the cohesive energies of 22 transition metals missed by 0.4 eV per atom on average, and a compound carries its elements' errors in proportion.", "The states at the Fermi level are averaged over about 0.1 eV.", "A label such as Cu1 counts that element's sites, in the structure's order.", "The formation energy is relative to antiferromagnetic δ-Mn (lower in r²SCAN than its usual form), fcc Cu and fcc Au.", "Our list of phases has no other structure of this formula, so none was compared.", "r²SCAN can give a metal moments that are too large, or that the real one lacks, and can choose the wrong order."], "values": {"formation_energy_eV_per_atom": -0.06, "energy_above_hull_meV_per_atom": 40, "cohesive_energy_eV_per_atom": 3.78, "band_gap_eV": 0.0, "states_at_fermi_level_per_eV_per_atom": 0.32, "unenhanced_sommerfeld_coefficient_mJ_per_K2_per_mol_of_atoms": 0.76, "density_g_per_cm3": 11.54, "volume_Å3_per_atom": 13.27, "magnetic_order": "antiferromagnetic", "kind_of_order_is_decided_in_this_method": true, "net_moment_μB_per_formula_unit": 0.0, "formation_energy_with_spin_orbit_eV_per_atom": -0.071, "band_gap_with_spin_orbit_eV": 0.0, "states_at_fermi_level_with_spin_orbit_per_eV_per_atom": 0.33, "dimensions_of_bonding": 3, "is_polar": false, "nearest_neighbours_Å": {"Cu–Cu": 2.52, "Cu–Au": 2.64, "Mn–Au": 2.65}, "neighbours": {"Mn": "4 Au at 2.65 Å and 8 Cu (6 at 2.69 and 2 at 2.70 Å) [cuboctahedron]", "Cu1": "8 Cu at 2.52 to 2.63 Å, 2 Mn at 2.69 Å and 2 Au at 2.71 and 2.76 Å [cuboctahedron]", "Cu2": "8 Cu at 2.53 to 2.76 Å, 3 Au (1 at 2.64 and 2 at 2.65 Å) and 1 Mn at 2.70 Å [cuboctahedron]", "Cu3": "7 Cu at 2.52 to 2.90 Å, 1 Mn at 2.69 Å and 4 Au (2 at 2.71 and 2 at 2.73 Å) [cuboctahedron]", "Au": "9 Cu at 2.64 to 2.76 Å, 2 Mn at 2.65 Å and 1 Au at 2.76 Å [cuboctahedron]"}, "shortest_distances_of_other_pairs_Å": {"Mn–Mn": 3.69}, "lowest_mixture_of_other_formulas": [{"formula": "Cu", "share_of_atoms": 0.667}, {"formula": "MnAu2", "space_group": "I4/mmm", "share_of_atoms": 0.333, "formation_energy_eV_per_atom": -0.299, "structure_is_from": "the Materials Project"}], "energy_above_that_mixture_meV_per_atom": 40}, "structure": {"cell": {"a": 11.308, "b": 3.687, "c": 6.034, "beta": 108.3}, "sites": [["Mn", "2b", 0, 0.5, 0], ["Cu", "4i", 0.1737, 0, 0.9991], ["Cu", "4i", 0.2731, 0, 0.6739], ["Cu", "4i", 0.3795, 0, 0.3208], ["Au", "4i", 0.0593, 0, 0.3318]], "relaxed_in": "r²SCAN", "before_relaxation": {"source": "a calculated one from the Alexandria database", "space_group": "C2/m", "cell": {"a": 5.764, "b": 12.325, "c": 3.766, "beta": 108.73}, "sites": [["Mn", "2a", 0, 0, 0], ["Cu", "4i", 0.3447, 0, 0.6717], ["Cu", "8j", 0.156, 0.3471, 0.8338], ["Au", "4h", 0, 0.1608, 0.5]]}}, "run_times": {"relaxation_and_ground_state": ["The learned potential PET-OMat, first guess at the structure, which DFT may not use (9 atoms): 10 s on 4 vCPUs (Intel Xeon).", "Our DFT code, r²SCAN single point (9 atoms, 90 k-points, spin-polarised): 21 s on 4 vCPUs (Intel Xeon).", "Our DFT code, r²SCAN single point, 16 runs (spin-polarised): from 7 s (9 atoms, 400 k-points, light settings) to 49 s (18 atoms, 392 k-points) on 16 vCPUs, summing to 6.0 min.", "Our DFT code, r²SCAN relaxation, 4 runs (spin-polarised): from 17 s (9 atoms, 375 k-points, 6 steps) to 99 s (18 atoms, 392 k-points, 10 steps) on 16 vCPUs (AMD EPYC), summing to 4.0 min.", "Our DFT code, r²SCAN single point with band energies, 2 runs (18 atoms, 392 k-points, spin-polarised): 74 s (bands at 249 k-points) and 2.1 min (bands at 250 k-points) on 16 vCPUs.", "Our DFT code, r²SCAN single point with density of states (18 atoms, 96 k-points, 768-point k-mesh for the density of states, spin-polarised): 68 s on 16 vCPUs (AMD EPYC).", "Our DFT code, r²SCAN+SOC single point with density of states (18 atoms, 96 k-points, 768-point k-mesh for the density of states): 4.3 min on 16 vCPUs (AMD EPYC).", "Together these used 5.0 vCPU-hours."]}}